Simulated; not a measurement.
{"property": "migration barrier of a dopant or an impurity", "host": "TaN", "host_structure": "WC-type", "guest": "Zr", "defect": "Zr on a site of Ta, paired with a vacancy of Ta", "definition": "The highest point of the lowest path that was found on which the guest can travel without end in at least one direction, counted from the defect's lowest form (a form is a relaxed local minimum). As for diffusion in equilibrium, the path needn't pass through that form, though a guest that starts there has to get out of it first. Only paths on which the vacancy stays within 4.2 Å of the guest's site count, so the path has any way that the vacancy needs round the guest as well as their exchange. At most one host atom may be on a site of another element, and it has to stay near the guest. It leaves out the energy to form the vacancy.", "method": "Plane-wave PAW DFT in our DFT code, on the host's r²SCAN lattice, with the supercell fixed and all atoms free. Forms were relaxed from many starts and joined by climbing-image elastic bands, in r²SCAN at 420 eV, in 96 sites with 2×2×2 k-points. In all it took 10 relaxations and 20 bands in r²SCAN. r²SCAN's barrier is from single points on the deciding structures, at 520 eV with 5×5×4 k-points. It has no spin polarisation. There is no zero-point, thermal, spin–orbit or added dispersion term.", "known_errors": "r²SCAN missed 10 measured activation energies of solutes in Cu and Al by 0.23 eV on average (at worst 0.56 too low). No other host was checked. The search can miss a lower form or path. A second one, with other random starts and twice the effort, moved 3 of 97 barriers by over 0.1 eV. VASP, on the same structures, came within 0.02 eV of 18 r²SCAN barriers of closed-shell defects in hosts with a gap, on average, and 0.11 at worst.", "migration_barrier_eV": {"r2SCAN": 4.15}, "r2SCAN_barrier_is_for_travel": "in all three dimensions", "highest_hop_in_which_the_guest_moves": {"top_over_the_lowest_form_eV": {"r2SCAN": 2.08}, "top_over_its_own_lower_end_in_r2SCAN_as_relaxed_eV": 1.94}, "directions": {"about": "These are r²SCAN's as relaxed, and those by extent count from form A. Directions and planes are in the conventional cell, and stand for their equivalents, which together may span more dimensions than one path does. All but the lowest had a lighter search, and so are upper bounds.", "r2SCAN_barriers_by_extent_of_travel_eV": {"in all three dimensions": 4.11}}, "path": {"about": "Structures and energies here are r²SCAN's as relaxed, before the final single points, and energies count from form A. A letter stands for all of a form's copies by symmetry, and a hop may be taken either way. Up to five of the lowest forms are listed, with those on the path. Other atoms than those named may lie well off their sites.", "forms": {"A": {"r2SCAN_energy_eV": 0.0, "is": "Zr on a site of Ta, with a site of Ta empty 2.9 Å from its own. Nearest to the guest are 6 N at 2.22 to 2.29 Å."}, "B": {"r2SCAN_energy_eV": 0.11, "is": "Zr on a site of Ta, with a site of Ta empty 2.9 Å from its own. Nearest to the guest are 6 N at 2.24 to 2.38 Å."}, "C": {"r2SCAN_energy_eV": 0.55, "is": "Zr on a site of Ta, with a site of Ta empty 4.1 Å from its own. Nearest to the guest are 6 N at 2.22 to 2.28 Å."}, "D": {"r2SCAN_energy_eV": 5.91, "is": "Zr on a site of Ta, with a site of N empty 2.2 Å from its own, and a host atom on another element's site. Nearest to the guest are 5 N at 2.21 to 2.36 Å and 1 N at 2.64 Å."}, "E": {"r2SCAN_energy_eV": 7.42, "is": "Zr between the sites, which leaves two sites empty, 2.2 Å apart, and a host atom on another element's site. Nearest to the guest are 3 N at 2.02 to 2.11 Å."}}, "hops": [{"hop": 1, "between": ["A", "C"], "largest_moves": "Ta by 2.6 Å", "r2SCAN_energies_along_it_eV": [0.0, 1.03, 2.28, 2.4, 2.51, 1.8, 0.55]}, {"hop": 2, "between": ["B", "C"], "largest_moves": "Ta by 2.9 Å", "r2SCAN_energies_along_it_eV": [0.11, 1.32, 3.58, 4.11, 3.85, 2.84, 1.34, 0.55], "is_the_highest": true}, {"hop": 3, "between": ["B", "B"], "largest_moves": "Zr by 2.5 Å", "r2SCAN_energies_along_it_eV": [0.11, 0.81, 1.89, 2.05, 1.85, 0.81, 0.11]}], "a_sequence_of_hops_that_repeats": [1, 2, 3, 2, 1], "at_the_highest_saddle": "Nearest to the guest are 6 N at 2.23 to 2.34 Å."}, "r2SCAN_as_relaxed_by_sites_in_the_supercell_eV": {"96": 4.11}, "structures": {"about": "The cells are the host's r²SCAN ones. The atoms are those within 4.5 Å of the guest, in Å from it, as r²SCAN relaxed them. The saddle needn't lie beside the lowest form.", "space_group": "P-6m2 (187)", "conventional_cell_ang": [[2.936, 0.0, 0.0], [-1.468, 2.543, 0.0], [0.0, 0.0, 2.885]], "supercell_ang": [[0.0, -10.171, 0.0], [-8.808, 5.085, 0.0], [0.0, 0.0, -11.538]], "lowest_form": ["Zr 0.00 0.00 0.00", "N 1.34 -0.91 1.52", "N 1.34 -0.91 -1.52", "N -0.04 1.75 1.46", "N -0.04 1.75 -1.46", "N -1.56 -0.83 -1.46", "N -1.56 -0.83 1.46", "Ta 1.39 -2.49 0.00", "Ta -0.07 0.01 2.89", "Ta -0.07 0.01 -2.89", "Ta -1.56 -2.53 0.00", "Ta 1.44 2.61 0.00", "Ta -1.53 2.57 0.00", "Ta -3.01 0.02 0.00", "N -0.07 -3.37 1.43", "N -0.07 -3.37 -1.43", "N 2.86 1.83 -1.47", "N 2.86 1.83 1.47", "N -2.99 1.71 -1.43", "N -2.99 1.71 1.43", "Ta 2.87 0.02 2.75", "Ta 2.87 0.02 -2.75", "Ta 1.39 -2.52 2.89", "Ta 1.39 -2.52 -2.89", "Ta 1.41 2.58 2.88", "Ta 1.41 2.58 -2.88", "Ta -1.55 -2.52 2.88", "Ta -1.55 -2.52 -2.88", "Ta -1.52 2.57 -2.89", "Ta -1.52 2.57 2.89", "Ta -3.00 0.02 2.88", "Ta -3.00 0.02 -2.88"], "highest_saddle": ["Zr 0.00 0.00 0.00", "N -0.05 1.84 -1.26", "N -1.59 -0.92 -1.31", "N 1.61 -0.79 -1.40", "N -1.47 -0.85 1.57", "N 1.51 -0.83 1.56", "N 0.03 1.74 1.57", "Ta -1.47 -2.54 0.11", "Ta 1.51 -2.51 0.10", "Ta -2.94 -0.01 0.11", "Ta -1.44 2.57 0.13", "Ta 0.02 0.02 2.99", "Ta 2.99 0.01 0.10", "Ta 1.50 2.60 0.04", "Ta 1.02 1.14 -2.77", "N 0.03 -3.34 -1.35", "N -2.89 1.69 -1.34", "N 2.96 1.63 -1.37", "N 0.03 -3.37 1.56", "N -2.91 1.71 1.56", "N 2.95 1.72 1.54", "Ta -1.46 -2.49 -2.77", "Ta -2.90 -0.03 -2.77", "Ta 1.53 -2.48 -2.77", "Ta -1.42 2.56 -2.77", "Ta -1.45 -2.52 3.00", "Ta -2.91 0.01 3.00", "Ta 1.50 -2.52 3.00", "Ta -1.43 2.56 3.00", "Ta 2.96 0.02 3.00", "Ta 1.49 2.56 3.00", "Ta 3.19 -0.11 -2.78"]}, "warnings_in_any_run_including_those_set_aside": {"cutoff_below_recommended": "The cutoff of 420 eV is below the recommended 500 eV.", "neb_end_point": "The last end point has a residual force of 0.111 eV/Å, so the barrier from this end point is underestimated.", "neb_electronic_states": "The barrier may be based on energies from two different electronic states."}, "run_times": ["a stretch of the search, which is many r²SCAN relaxations and elastic bands, in our DFT code, 3 runs (95 atoms): 324 to 6,230 s each on 16 vCPUs (AMD EPYC).", "r²SCAN single point, at the higher cutoff and on the finer mesh, in our DFT code, 4 runs (95 atoms): 286 to 351 s each on 16 vCPUs (AMD EPYC)."]}